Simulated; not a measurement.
{"material": "amorphous SiO₂/largely crystalline HfO₂ with an oxide layer of Tm, at 10.9×10¹⁴ cations/cm²", "family": "thinner and thicker dipole layers between amorphous silica and largely crystalline hafnia", "design": {"dopant": "Tm", "codopant": null, "share": 50, "cations": 12}, "added_cations_1e14_per_cm2": {"Tm": 10.88}, "method": "Learned potentials made this structure. NEP89 quenched the two films, and PET-MAD relaxed them, and then, with every mass set to 25 u, melted the middle of the stack at 5000 K, held it at 3200 K for 4.5 ps, cooled it to 1400 K in 9 ps and then to 100 K, and relaxed it. r²SCAN in our DFT code at 500 eV (PAW, Γ point, dipole correction) then relaxed it for up to 12 steps, towards 0.12 eV/Å. Atoms tagged 0 stayed where the potentials put them, and those tagged 2 moved as one body. The undoped stacks' and crystalline oxides' values were calculated beforehand in our DFT code, with the same PAW files. A threshold shift is the vacuum step of a blank, which is the same stack with a layer of HfO₂, less this stack's. The learned potential is poor for open 4f shells, so it melted Lu in place of Tm, and only the DFT relaxation tells the two apart. There Tm is trivalent, with its 4f electrons held in the core, so their levels are left out of the gap. The blank's layer has as many cations as this one. What HSE06 adds to the blank is taken from a blank with eight. No cell was tested for whether bonds still join the silica to the hafnia.", "check_against_measurements": "At this dose the method failed its check. With La, Al and Y, mean shifts from the blank were 0.37 V off, where predicting no shift gives 0.29, though the three came out in the measured order. From the stack with no layer, which wasn't the check's zero, they were 0.20 V off. The measured values were interpolated or scaled from other doses, and the other elements and quantities are unchecked at this one. No measured shift was compared for Tm.", "limits": "There is no silicon channel, gate metal or fixed charge, and the layer was put at the interface by hand. The potentials have no explicit long-range electrostatics. PET-MAD's energies favour large dipoles more than r²SCAN's do, so it probably exaggerates differences between layers. The slab's free faces can set its gap. The melt's height is fixed by an assumed volume for each oxide, which the added thickness mostly repeats.", "note": "This is one small glass. Its step scatters from glass to glass by 0.6 to 1.2 V, depending on the layer, so only the mean of many is a prediction. A state's shares are as our DFT code divides it among the atoms, and another division would give other shares.", "caution": "Some of these results are doubtful; see the notes after them.", "zero_of_the_shifts": "The blank only adds HfO₂ to HfO₂, which should shift nothing, yet its vacuum step lies 0.41 ± 0.05 V from that of the stack with no layer, for an unknown cause. So the zero of these shifts is unsure by about that much, and those from the blank were mostly more negative than the measured ones. This layer's mean shift is negative from the blank and positive from the stack with no layer, so the calculation doesn't show which way it moves a threshold.", "threshold_shift_of_all_cells_V": {"mean": -0.392, "standard_error": 0.08, "cells": 128, "mean_from_the_stack_with_no_layer": 0.018}, "r2SCAN": {"vacuum_step_hafnia_less_silica_eV": -0.605, "slab_gap_eV": 3.913, "highest_filled_state_shares": {"O": 0.95, "Si": 0.0, "Hf": 0.04, "Tm": 0.01}, "lowest_empty_state_shares": {"O": 0.65, "Si": 0.13, "Hf": 0.03, "Tm": 0.18}, "threshold_shift_V": -1.241, "largest_force_left_eV_per_angstrom": 0.068, "dopants": {"Tm": {"effective_coordination_number": 4.86, "oxygen_bond_angstrom": 2.2, "share_of_its_oxygens_on_Si": 0.45, "share_of_its_oxygens_on_Hf": 0.5}}, "Si_O_Si_bridges": 39, "oxygens_on_one_Si": 18, "O_O_bonds": 0}, "structure_from_the_learned_potentials": {"cell_angstrom": [10.5, 10.5, 30.0], "elements": "O O Si O O O O Si Si O O Si O O O Si O O Si Si Si O O Si O O O Si O O Si Si O O O O O Si Si O O O Si Si O O Si O O Si O O O O O O O O O Si O Si Si O O O O Si Si O O Si O Hf O Hf O Hf Hf O O Hf Hf O O O O Hf O O O O O O O Hf O Hf O Hf O Hf O O Hf O O Hf O O O Hf O Hf O O O O O Hf O O O Hf O O O O Hf Hf O Hf Hf Hf O O O Hf O O O O O Hf O Tm Tm Tm Tm Tm O O O O O O O Tm O Tm O O Tm O O O Tm Tm Tm O O O O Tm", "tags": "011101000101001110010010000011001100010010101110111010100001101011110111112211121121222211222112111112122111222222221111121112121221121222211222111111111111111111111111111111", "positions_angstrom": [[2.293, 9.936, 7.01], [8.16, 10.352, 16.103], [2.975, 5.232, 14.437], [3.208, 4.656, 12.877], [10.026, 10.475, 7.215], [8.202, 6.889, 12.69], [7.614, 9.796, 5.906], [3.198, 8.731, 6.416], [0.568, 2.601, 8.483], [5.899, 8.586, 12.198], [9.346, 1.275, 5.118], [0.884, 1.094, 12.467], [1.461, 1.271, 8.491], [9.196, 4.045, 5.25], [6.067, 5.495, 17.101], [6.764, 6.385, 9.578], [8.112, 4.264, 12.859], [6.15, 9.936, 8.062], [1.002, 10.329, 7.91], [8.542, 5.442, 11.881], [3.392, 6.002, 7.292], [3.493, 7.612, 7.568], [7.356, 7.855, 9.664], [0.441, 7.893, 5.615], [5.853, 1.203, 6.1], [0.282, 7.858, 7.257], [1.754, 5.787, 7.358], [6.083, 5.442, 6.557], [5.636, 0.398, 10.624], [4.607, 2.417, 12.876], [0.398, 6.431, 8.067], [9.341, 2.633, 6.039], [7.792, 5.396, 10.428], [8.205, 0.527, 9.642], [2.081, 8.043, 5.343], [0.166, 2.857, 6.941], [4.703, 9.292, 5.934], [2.898, 4.394, 9.569], [6.062, 10.117, 6.445], [10.09, 9.16, 5.034], [3.034, 6.844, 14.053], [6.029, 2.026, 8.561], [1.089, 9.884, 18.039], [9.2, 10.286, 5.81], [1.146, 9.418, 9.332], [1.513, 3.766, 9.075], [1.902, 9.125, 10.744], [9.614, 5.577, 7.472], [5.657, 6.313, 13.373], [3.34, 3.156, 12.216], [9.793, 2.639, 9.461], [6.267, 6.156, 8.0], [1.928, 2.356, 12.36], [4.55, 5.86, 6.091], [7.062, 8.04, 14.638], [10.116, 6.56, 5.104], [7.469, 5.895, 5.784], [5.995, 3.833, 6.561], [8.076, 2.392, 7.019], [6.715, 1.274, 9.813], [9.976, 1.346, 11.681], [9.087, 5.544, 5.895], [8.957, 1.722, 10.489], [3.85, 4.76, 8.262], [3.486, 8.743, 10.743], [5.34, 7.107, 19.893], [2.341, 5.684, 10.546], [0.849, 6.344, 10.971], [6.465, 2.39, 7.043], [3.655, 3.448, 10.63], [0.134, 6.637, 9.586], [6.72, 7.525, 13.127], [9.224, 1.87, 20.838], [10.208, 10.494, 15.663], [4.576, 0.588, 22.956], [8.068, 1.849, 24.535], [7.994, 3.25, 18.466], [8.005, 8.915, 17.929], [8.361, 6.662, 20.884], [6.314, 3.0, 24.964], [10.282, 6.995, 20.671], [7.883, 3.4, 20.507], [9.814, 4.435, 23.433], [6.404, 4.667, 21.317], [4.575, 5.837, 22.951], [9.821, 0.559, 24.91], [1.065, 0.593, 22.952], [4.57, 7.097, 24.532], [1.957, 8.699, 18.666], [5.866, 1.528, 16.776], [9.824, 8.25, 24.962], [8.071, 8.565, 23.149], [4.573, 8.564, 23.144], [0.515, 0.733, 13.977], [8.076, 8.456, 19.889], [4.569, 1.849, 24.535], [1.618, 10.31, 16.538], [4.536, 5.611, 20.734], [6.28, 9.832, 21.385], [7.893, 1.774, 17.087], [4.578, 10.312, 19.049], [1.066, 1.85, 24.534], [9.905, 1.909, 16.484], [1.065, 3.317, 23.143], [1.067, 7.1, 24.529], [2.908, 9.775, 21.375], [2.801, 4.44, 21.279], [2.709, 3.26, 19.326], [6.325, 0.559, 24.907], [4.568, 3.311, 23.14], [2.818, 5.808, 24.895], [9.821, 9.687, 23.436], [8.064, 5.843, 22.952], [2.817, 4.43, 23.43], [8.066, 3.316, 23.145], [1.06, 5.84, 22.949], [1.623, 4.733, 15.073], [7.915, 0.383, 18.69], [3.007, 1.757, 20.593], [7.973, 5.099, 17.37], [0.862, 3.147, 20.288], [2.818, 8.247, 24.961], [1.316, 4.846, 18.64], [0.977, 5.275, 20.597], [10.066, 9.44, 17.61], [6.319, 5.808, 24.908], [9.987, 9.94, 21.302], [6.318, 8.249, 24.966], [4.658, 0.574, 20.784], [6.324, 9.683, 23.438], [8.076, 0.592, 22.954], [0.747, 1.297, 20.936], [8.011, 0.153, 20.721], [6.317, 4.434, 23.435], [10.233, 5.541, 11.822], [9.816, 3.001, 24.962], [2.818, 0.558, 24.903], [8.07, 7.097, 24.536], [2.817, 2.999, 24.96], [7.265, 3.454, 15.875], [6.556, 1.827, 20.664], [1.07, 8.567, 23.138], [9.815, 5.809, 24.905], [2.821, 9.683, 23.436], [8.08, 5.531, 19.359], [6.68, 3.064, 13.811], [4.038, 6.839, 11.963], [4.913, 3.566, 17.023], [1.391, 8.453, 20.724], [9.247, 6.995, 15.064], [2.598, 6.745, 20.506], [5.294, 6.481, 10.337], [1.707, 10.365, 11.774], [0.975, 0.56, 19.127], [6.105, 8.69, 17.224], [9.583, 5.111, 16.139], [1.284, 7.788, 11.571], [0.785, 3.814, 16.73], [7.473, 2.35, 10.908], [5.068, 0.218, 12.705], [4.477, 4.238, 19.151], [9.507, 4.645, 21.321], [5.578, 8.897, 9.753], [3.66, 7.752, 16.585], [6.594, 0.94, 13.894], [4.184, 9.771, 14.422], [2.484, 8.694, 15.182], [5.944, 10.222, 15.676], [4.223, 8.346, 18.607], [4.288, 4.792, 15.304], [2.818, 2.933, 17.366], [8.371, 7.159, 16.965], [0.157, 8.527, 14.991], [5.332, 6.839, 15.702]]}, "structure_after_r2SCAN": {"cell_angstrom": [10.5, 10.5, 30.0], "elements": "O O Si O O O O Si Si O O Si O O O Si O O Si Si Si O O Si O O O Si O O Si Si O O O O O Si Si O O O Si Si O O Si O O Si O O O O O O O O O Si O Si Si O O O O Si Si O O Si O Hf O Hf O Hf Hf O O Hf Hf O O O O Hf O O O O O O O Hf O Hf O Hf O Hf O O Hf O O Hf O O O Hf O Hf O O O O O Hf O O O Hf O O O O Hf Hf O Hf Hf Hf O O O Hf O O O O O Hf O Tm Tm Tm Tm Tm O O O O O O O Tm O Tm O O Tm O O O Tm Tm Tm O O O O Tm", "tags": "011101000101001110010010000011001100010010101110111010100001101011110111112211121121222211222112111112122111222222221111121112121221121222211222111111111111111111111111111111", "positions_angstrom": [[2.293, 9.936, 7.01], [8.077, 10.357, 15.972], [2.919, 5.229, 14.334], [3.222, 4.651, 12.786], [10.026, 10.475, 7.215], [8.174, 6.871, 12.578], [7.614, 9.796, 5.906], [3.198, 8.731, 6.416], [0.568, 2.601, 8.483], [5.863, 8.552, 12.117], [9.346, 1.275, 5.118], [0.898, 1.085, 12.395], [1.461, 1.271, 8.491], [9.196, 4.045, 5.25], [6.028, 5.472, 16.971], [6.796, 6.341, 9.57], [8.15, 4.248, 12.807], [6.15, 9.936, 8.062], [1.002, 10.329, 7.91], [8.567, 5.418, 11.824], [3.392, 6.002, 7.292], [3.493, 7.612, 7.568], [7.389, 7.808, 9.654], [0.441, 7.893, 5.615], [5.853, 1.203, 6.1], [0.282, 7.858, 7.257], [1.754, 5.787, 7.358], [6.083, 5.442, 6.557], [5.633, 0.354, 10.568], [4.542, 2.363, 12.803], [0.398, 6.431, 8.067], [9.341, 2.633, 6.039], [7.845, 5.327, 10.355], [8.202, 0.508, 9.57], [2.081, 8.043, 5.343], [0.166, 2.857, 6.941], [4.703, 9.292, 5.934], [2.884, 4.394, 9.551], [6.062, 10.117, 6.445], [10.09, 9.16, 5.034], [2.968, 6.833, 13.95], [6.029, 2.026, 8.561], [1.001, 9.943, 17.907], [9.2, 10.286, 5.81], [1.148, 9.412, 9.316], [1.494, 3.783, 9.06], [1.92, 9.123, 10.715], [9.614, 5.577, 7.472], [5.644, 6.302, 13.319], [3.309, 3.149, 12.147], [9.777, 2.638, 9.441], [6.267, 6.156, 8.0], [1.874, 2.393, 12.276], [4.55, 5.86, 6.091], [7.058, 8.044, 14.535], [10.116, 6.56, 5.104], [7.469, 5.895, 5.784], [5.995, 3.833, 6.561], [8.076, 2.392, 7.019], [6.716, 1.233, 9.784], [9.995, 1.247, 11.585], [9.087, 5.544, 5.895], [8.953, 1.682, 10.442], [3.85, 4.76, 8.262], [3.492, 8.717, 10.684], [5.294, 7.145, 19.777], [2.345, 5.694, 10.511], [0.86, 6.356, 10.958], [6.465, 2.39, 7.043], [3.649, 3.417, 10.566], [0.136, 6.651, 9.58], [6.705, 7.509, 13.047], [9.138, 1.93, 20.67], [10.119, 10.488, 15.54], [4.486, 0.69, 22.799], [7.978, 1.952, 24.378], [7.919, 3.263, 18.318], [7.928, 8.914, 17.804], [8.26, 6.688, 20.728], [6.224, 3.103, 24.807], [10.181, 7.038, 20.478], [7.798, 3.447, 20.363], [9.724, 4.538, 23.276], [6.335, 4.754, 21.166], [4.485, 5.94, 22.794], [9.731, 0.661, 24.752], [0.974, 0.695, 22.795], [4.48, 7.199, 24.375], [1.864, 8.766, 18.541], [5.8, 1.551, 16.649], [9.734, 8.353, 24.805], [7.981, 8.668, 22.992], [4.483, 8.667, 22.987], [0.52, 0.718, 13.89], [7.987, 8.492, 19.748], [4.479, 1.952, 24.378], [1.535, 10.338, 16.404], [4.458, 5.654, 20.589], [6.186, 9.909, 21.226], [7.834, 1.79, 16.958], [4.487, 10.352, 18.895], [0.976, 1.952, 24.377], [9.829, 1.904, 16.334], [0.975, 3.419, 22.985], [0.977, 7.203, 24.372], [2.819, 9.845, 21.212], [2.711, 4.512, 21.122], [2.623, 3.323, 19.176], [6.234, 0.662, 24.75], [4.478, 3.414, 22.983], [2.727, 5.91, 24.737], [9.731, 9.79, 23.279], [7.974, 5.945, 22.795], [2.726, 4.533, 23.273], [7.975, 3.418, 22.987], [0.969, 5.943, 22.792], [1.542, 4.698, 14.882], [7.824, 0.399, 18.538], [2.913, 1.825, 20.44], [7.93, 5.106, 17.242], [0.772, 3.218, 20.144], [2.728, 8.35, 24.803], [1.24, 4.886, 18.462], [0.886, 5.329, 20.417], [9.984, 9.471, 17.487], [6.229, 5.91, 24.751], [9.906, 10.004, 21.142], [6.228, 8.352, 24.809], [4.562, 0.636, 20.621], [6.234, 9.785, 23.281], [7.986, 0.694, 22.796], [0.663, 1.37, 20.778], [7.926, 0.204, 20.564], [6.227, 4.537, 23.278], [10.254, 5.545, 11.805], [9.726, 3.104, 24.805], [2.728, 0.661, 24.746], [7.98, 7.2, 24.379], [2.727, 3.102, 24.803], [7.226, 3.44, 15.705], [6.466, 1.896, 20.492], [0.98, 8.67, 22.981], [9.724, 5.911, 24.747], [2.731, 9.786, 23.278], [8.017, 5.547, 19.206], [6.67, 2.99, 13.664], [4.029, 6.83, 11.928], [4.858, 3.575, 16.91], [1.28, 8.5, 20.605], [9.202, 6.97, 14.937], [2.532, 6.812, 20.314], [5.336, 6.418, 10.335], [1.804, 10.388, 11.73], [0.88, 0.646, 18.959], [6.021, 8.66, 17.106], [9.544, 5.097, 16.021], [1.289, 7.806, 11.545], [0.722, 3.787, 16.568], [7.474, 2.288, 10.908], [4.946, 0.155, 12.608], [4.404, 4.27, 19.012], [9.421, 4.716, 21.174], [5.592, 8.834, 9.73], [3.57, 7.72, 16.498], [6.498, 0.87, 13.768], [4.133, 9.68, 14.334], [2.394, 8.674, 15.104], [5.87, 10.228, 15.59], [4.106, 8.364, 18.515], [4.206, 4.827, 15.231], [2.751, 2.961, 17.221], [8.322, 7.165, 16.834], [0.084, 8.529, 14.878], [5.294, 6.87, 15.628]]}, "notes_on_the_results": {"known_limit": "Where our DFT code holds a lanthanide's 4f shell in the core, it uses pslibrary's PAW files with an added f projector. That projector was set by agreement with VASP, so a repeat in VASP isn't wholly independent. "}, "run_times": ["melt and quench of 2 cells with the learned potential PET-MAD, 64 runs (174 atoms): 3,238 to 5,021 s each on 4 vCPUs (AMD EPYC).", "r²SCAN relaxation in our DFT code, 128 runs (174 atoms): 156 to 1,093 s each on 16 vCPUs (AMD EPYC, Intel Xeon).", "HSE06 single point in our DFT code, 4 runs (174 atoms): 609 to 1,750 s each on 16 vCPUs (AMD EPYC, Intel Xeon)."]}